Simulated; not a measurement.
{"formula": "Sr3MgIrO6", "space_group": "R-3c", "property": "orbital make-up of the electronic states", "method": {"name": "r²SCAN, with Löwdin's projections of the states", "program": "our DFT code", "known_error": "In our tests on 61 crystals, our DFT code and VASP agreed within 0.05 eV on a centre and 1 point on a share nine times in ten, but another choice of orbitals often changes a share by 10 to 60% of itself, and typically moves a centre by 0.1 eV, or by 0.3 for an early metal's d and 0.7 for a metal's p."}, "notes": ["Our DFT code projects the states on free atoms' orbitals, made orthogonal by Löwdin's method, and our own script averages over energy, so counts and shares are approximate.", "A shell's centre is the mean energy of the middle 80% of its filled states, over all its element's atoms, and its marks are the means around their 10% and 90% points. Its count includes its share of the bonds, so a formally empty shell has one too.", "What a shell has below the lowest energy that is counted, as in the 2s bands of N, O and F, is left out, so its count can be short.", "Energies are from the valence-band top, and states are counted down to −12 eV. A shell may have gaps between its marks, so its centre is a mean and needn't be a level. Weight in a distant band can pull a mark far out, and the centre too.", "The shares of the highest filled and the lowest empty state are means over any states that are degenerate with them. Those within 0.3 eV can differ, since a flatter band nearby can outweigh that state.", "The rest of the states lies in shells that aren't named, such as most elements' outer s, or in no orbital, as between the atoms. Most metals' empty p shells aren't projected on, so their neighbours' counts and shares take in part of that weight.", "The empty d shell of Sr is projected on for the shares, and not for the counts.", "The d shell of Sr is wide enough to take in part of the neighbours' states, so its weight in the filled states can be too high.", "These states are calculated without spin–orbit coupling, which would split Ir 5d, and could mix or swap the make-up of the band edges.", "The remaining notes are on the crystal's structure and ground state.", "The ground state's two gaps alone don't show whether spin–orbit coupling has inverted the bands.", "The magnetic orders were compared without spin–orbit coupling, which is strong on Ir, and can change which is lowest.", "r²SCAN can choose the wrong magnetic order, or give one to a crystal that really has none."], "caution": "The crystal's structure or ground state is in some doubt; see the notes after the results.", "structure": {"cell": {"a": 9.643, "c": 11.097}, "sites": [["Sr", "18e", 0.3649, 0, 0.25], ["Mg", "6a", 0, 0, 0.25], ["Ir", "6b", 0, 0, 0], ["O", "36f", 0.0205, 0.1718, 0.3847]], "relaxed_in": "r²SCAN", "starting_structure": "a calculated one from the Materials Project"}, "values": {"filled_shells": {"Ir 5d": {"electrons_per_atom": 6.7, "centre_eV": -3.71, "lower_mark_eV": -6.3, "upper_mark_eV": -0.4}, "O 2p": {"electrons_per_atom": 5.2, "centre_eV": -3.61, "lower_mark_eV": -5.9, "upper_mark_eV": -1.9}}, "shares_within_0.3_eV_of_the_valence_band_top_percent": {"Ir 5d": 55, "O 2p": 40, "Sr 4d": 3, "the rest": 2}, "shares_within_0.3_eV_of_the_conduction_band_bottom_percent": {"Ir 5d": 59, "O 2p": 34, "Sr 4d": 4, "the rest": 3}, "shares_of_the_highest_filled_state_percent": {"Ir 5d": 53, "O 2p": 45, "Sr 4d": 1, "the rest": 2}, "shares_of_the_lowest_empty_state_percent": {"Ir 5d": 61, "O 2p": 30, "Sr 4d": 7, "the rest": 2}, "other_spins_edge_below_the_valence_band_top_eV": 0.22, "other_spins_edge_above_the_conduction_band_bottom_eV": 3.04, "top_and_bottom_have_opposite_spins": false}, "ground_state": {"method": "r²SCAN", "program": "our DFT code", "energy_above_hull_meV_per_atom": 0, "magnetic_order": "ferromagnetic", "kind_of_order_is_decided_in_this_method": false}, "notes_on_the_results": {"notes": ["The remaining notes are on the crystal's structure and ground state.", "The magnetic order is undecided, since the lowest states are too close to rank with confidence.", "A distortion to a lower symmetry strains the crystal by up to 1.1% and shifts atoms by up to 0.05 Å, which is averaged out in the structure that is given.", "Without a U, the gap in r²SCAN of a compound with moments on an open d shell can be several times too narrow."]}, "run_times": {"this_property": ["Our DFT code, r²SCAN single point with density of states, 2 runs (44 atoms, 96 k-points, 324-point k-mesh for the density of states, spin-polarised): 11 to 12 min each on 16 vCPUs (Intel Xeon).", "Of these, the runs added for the analysis of the shells used 3.0 vCPU-hours.", "Of these, the runs added for the analysis of the band edges used 3.2 vCPU-hours."]}}